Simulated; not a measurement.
{"formula": "Zr2GeSi", "space_group": "P2_1/m", "property": "electric field gradients and quadrupole couplings", "method": {"name": "r²SCAN", "program": "dft", "known_error": "In our tests on 74 crystals, 83 quadrupole couplings of various elements lay typically 10% from the measured ones, and within 25% four times in five, though small ones can be far off."}, "notes": ["The gradients are for atoms at rest. Vzz is the tensor's principal value of largest size. A coupling is the size of eQVzz/h, for the isotope's tabulated quadrupole moment Q (Stone, IAEA, INDC(NDS)-0833, 2021). A site's number counts its element's sites in the structure's order."], "caution": "Some of these results are doubtful; see the notes after them.", "values": {"sites": {"Zr1": {"Vzz_1e21_V_per_m2": -2.11, "asymmetry": 0.61, "isotope": "91Zr", "quadrupole_coupling_size_MHz": 8.97, "highest_NQR_line_MHz": 2.53}, "Zr2": {"Vzz_1e21_V_per_m2": -1.13, "asymmetry": 0.22, "isotope": "91Zr", "quadrupole_coupling_size_MHz": 4.79, "highest_NQR_line_MHz": 1.42}, "Ge": {"Vzz_1e21_V_per_m2": -6.69, "asymmetry": 0.62, "Vzz_axis": "at 83° to its shortest bond (to Ge)", "isotope": "73Ge", "quadrupole_coupling_size_MHz": 31.7, "highest_NQR_line_MHz": 5.12}, "Si": {"Vzz_1e21_V_per_m2": -2.07, "asymmetry": 0.08}}}, "structure": {"cell": {"a": 5.359, "b": 3.845, "c": 7.075, "beta": 90.24}, "sites": [["Zr", "2e", 0.1247, 0.25, 0.1688], ["Zr", "2e", 0.369, 0.25, 0.6842], ["Ge", "2e", 0.8464, 0.25, 0.5484], ["Si", "2e", 0.6353, 0.25, 0.042]], "relaxed_in": "r²SCAN", "starting_structure": "a calculated one from the Open Quantum Materials Database"}, "ground_state": {"method": "r²SCAN", "program": "dft", "energy_above_hull_meV_per_atom": 0, "magnetic_order": "none"}, "notes_on_the_results": {"notes": ["By Löwdin's projections, Ge's p orbital along the axis of Vzz holds 1.10 electrons, and the two across it 0.96 each on average. These counts move charge from anions to cations, so they compare only between sites with like neighbours, and to about 0.03 electron. In our tests an imbalance of under 0.2 electron followed the gradient poorly.", "At Zr1, Zr2 and Si, a coarser mesh of k-points may change the gradient by up to a quarter, or by 0.04 × 10²¹ V/m² where it is small."]}, "run_times": {"this_property": ["r²SCAN single point with electric field gradients, 2 runs (8 atoms): 12 s (1,274 k-points) and 24 s (2,640 k-points) on 16 vCPUs (AMD EPYC).", "r²SCAN single point (8 atoms, 630 k-points): 11 s on 16 vCPUs (AMD EPYC).", "Together these used 13 vCPU-minutes."]}}